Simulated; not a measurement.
{"formula": "CaAl4O7", "space_group": "Pmn2_1", "property": "infrared spectrum", "method": {"name": "r²SCAN, from the harmonic vibrations at Γ and the Born charges", "program": "dft", "known_error": "In our tests of r²SCAN on 200 measured infrared and Raman lines of 41 crystals, half of the frequencies were within 1.6% and nine in ten within 7%, soft ones worst, but no intensity was compared with a measurement."}, "notes": ["By symmetry, the optical modes are 17A2, seen in Raman spectra alone; and 18A1 + 16B1 + 18B2, seen in both Raman and infrared spectra.", "Only a few kinds of bond are examined in naming a mode's motion, so it may also stretch others.", "The lines are at their harmonic, transverse frequencies. Stability away from Γ wasn't calculated. Intensities are areas, averaged over directions and for a mole of the formula as it's written. A relative one has the largest as 100, and is null where symmetry forbids the line. Brackets give the direction of the field that is absorbed. Only the main shares of the kinetic energy are given.", "The remaining notes are on the crystal's structure and ground state.", "The gap in r²SCAN is typically 20 to 30% too narrow, by our tests."], "caution": "Some of these results are doubtful; see the notes after them.", "structure": {"cell": {"a": 12.684, "b": 5.12, "c": 4.906}, "sites": [["Ca", "2a", 0, 0.1583, 0], ["Al", "4b", 0.1191, 0.6723, 0.3609], ["Al", "4b", 0.2487, 0.1747, 0.3476], ["O", "2a", 0, 0.7952, 0.2428], ["O", "4b", 0.1323, 0.3427, 0.2716], ["O", "4b", 0.1339, 0.7286, 0.706], ["O", "4b", 0.2233, 0.8588, 0.2026]], "relaxed_in": "r²SCAN", "starting_structure": "a calculated one from the Alexandria database"}, "values": {"infrared_active_lines": 52, "strongest_line_cm-1": 726, "its_intensity_km_per_mol": 974, "total_intensity_km_per_mol": 7439, "highest_polar_longitudinal_frequency_cm-1": 979, "lines": [{"frequency_cm-1": 56, "symmetry": "A2", "relative_intensity": null, "raman_active": true, "kinetic_energy": "O 46%, Al 42%"}, {"frequency_cm-1": 61, "symmetry": "B1 (∥ a)", "relative_intensity": 4, "raman_active": true, "kinetic_energy": "O 56%, Al 38%"}, {"frequency_cm-1": 92, "symmetry": "A1 (∥ c)", "relative_intensity": 0, "raman_active": true, "kinetic_energy": "Ca 74%, O 17%"}, {"frequency_cm-1": 104, "symmetry": "B2 (∥ b)", "relative_intensity": 12, "raman_active": true, "kinetic_energy": "Ca 72%, O 21%"}, {"frequency_cm-1": 131, "symmetry": "A2", "relative_intensity": null, "raman_active": true, "kinetic_energy": "O 71%, Al 23%"}, {"frequency_cm-1": 140, "symmetry": "B2 (∥ b)", "relative_intensity": 11, "raman_active": true, "kinetic_energy": "Ca 52%, O 29%, Al 19%"}, {"frequency_cm-1": 145, "symmetry": "B1 (∥ a)", "relative_intensity": 18, "raman_active": true, "kinetic_energy": "Ca 60%, O 24%, Al 15%"}, {"frequency_cm-1": 153, "symmetry": "A1 (∥ c)", "relative_intensity": 9, "raman_active": true, "kinetic_energy": "Ca 53%, O 30%, Al 17%"}, {"frequency_cm-1": 163, "symmetry": "A1 (∥ c)", "relative_intensity": 0, "raman_active": true, "kinetic_energy": "O 85%"}, {"frequency_cm-1": 164, "symmetry": "B2 (∥ b)", "relative_intensity": 0, "raman_active": true, "kinetic_energy": "O 70%, Al 27%"}, {"frequency_cm-1": 175, "symmetry": "A2", "relative_intensity": null, "raman_active": true, "kinetic_energy": "O 63%, Al 22%, Ca 15%"}, {"frequency_cm-1": 179, "symmetry": "B2 (∥ b)", "relative_intensity": 0, "raman_active": true, "kinetic_energy": "O 73%, Al 16%"}, {"frequency_cm-1": 181, "symmetry": "B1 (∥ a)", "relative_intensity": 0, "raman_active": true, "kinetic_energy": "O 81%"}, {"frequency_cm-1": 204, "symmetry": "A1 (∥ c)", "relative_intensity": 1, "raman_active": true, "kinetic_energy": "O 59%, Ca 25%, Al 16%"}, {"frequency_cm-1": 204, "symmetry": "A2", "relative_intensity": null, "raman_active": true, "kinetic_energy": "O 64%, Al 22%"}, {"frequency_cm-1": 229, "symmetry": "A2", "relative_intensity": null, "raman_active": true, "kinetic_energy": "Ca 49%, O 28%, Al 23%"}, {"frequency_cm-1": 230, "symmetry": "A1 (∥ c)", "relative_intensity": 0, "raman_active": true, "kinetic_energy": "O 63%, Al 27%"}, {"frequency_cm-1": 234, "symmetry": "B2 (∥ b)", "relative_intensity": 0, "raman_active": true, "kinetic_energy": "O 49%, Ca 30%, Al 22%"}, {"frequency_cm-1": 237, "symmetry": "B1 (∥ a)", "relative_intensity": 1, "raman_active": true, "kinetic_energy": "O 49%, Al 49%"}, {"frequency_cm-1": 275, "symmetry": "A1 (∥ c)", "relative_intensity": 0, "raman_active": true, "kinetic_energy": "O 82%"}, {"frequency_cm-1": 282, "symmetry": "A2", "relative_intensity": null, "raman_active": true, "kinetic_energy": "Al 58%, O 42%"}, {"frequency_cm-1": 291, "symmetry": "B1 (∥ a)", "relative_intensity": 0, "raman_active": true, "kinetic_energy": "O 83%, Al 16%"}, {"frequency_cm-1": 303, "symmetry": "B2 (∥ b)", "relative_intensity": 8, "raman_active": true, "kinetic_energy": "O 85%"}, {"frequency_cm-1": 317, "symmetry": "A1 (∥ c)", "relative_intensity": 15, "raman_active": true, "kinetic_energy": "O 55%, Al 42%"}, {"frequency_cm-1": 318, "symmetry": "B2 (∥ b)", "relative_intensity": 9, "raman_active": true, "kinetic_energy": "O 70%, Al 28%"}, {"frequency_cm-1": 324, "symmetry": "A2", "relative_intensity": null, "raman_active": true, "kinetic_energy": "O 63%, Al 37%"}, {"frequency_cm-1": 350, "symmetry": "A1 (∥ c)", "relative_intensity": 17, "raman_active": true, "kinetic_energy": "O 69%, Al 27%"}, {"frequency_cm-1": 362, "symmetry": "B1 (∥ a)", "relative_intensity": 18, "raman_active": true, "kinetic_energy": "Al 55%, O 42%"}, {"frequency_cm-1": 366, "symmetry": "A2", "relative_intensity": null, "raman_active": true, "kinetic_energy": "O 67%, Al 32%"}, {"frequency_cm-1": 377, "symmetry": "A2", "relative_intensity": null, "raman_active": true, "kinetic_energy": "Al 68%, O 32%"}, {"frequency_cm-1": 394, "symmetry": "B2 (∥ b)", "relative_intensity": 21, "raman_active": true, "kinetic_energy": "O 75%, Al 23%"}, {"frequency_cm-1": 395, "symmetry": "A1 (∥ c)", "relative_intensity": 0, "raman_active": true, "kinetic_energy": "Al 54%, O 46%"}, {"frequency_cm-1": 406, "symmetry": "B1 (∥ a)", "relative_intensity": 2, "raman_active": true, "kinetic_energy": "O 56%, Al 44%"}, {"frequency_cm-1": 411, "symmetry": "B2 (∥ b)", "relative_intensity": 0, "raman_active": true, "kinetic_energy": "O 62%, Al 32%"}, {"frequency_cm-1": 413, "symmetry": "B1 (∥ a)", "relative_intensity": 0, "raman_active": true, "kinetic_energy": "O 68%, Al 28%"}, {"frequency_cm-1": 433, "symmetry": "A1 (∥ c)", "relative_intensity": 5, "raman_active": true, "kinetic_energy": "O 48%, Al 47%"}, {"frequency_cm-1": 454, "symmetry": "B2 (∥ b)", "relative_intensity": 4, "raman_active": true, "kinetic_energy": "O 49%, Al 47%"}, {"frequency_cm-1": 479, "symmetry": "A1 (∥ c)", "relative_intensity": 0, "raman_active": true, "kinetic_energy": "O 54%, Al 42%"}, {"frequency_cm-1": 481, "symmetry": "A2", "relative_intensity": null, "raman_active": true, "kinetic_energy": "O 52%, Al 47%"}, {"frequency_cm-1": 534, "symmetry": "B1 (∥ a)", "relative_intensity": 0, "raman_active": true, "kinetic_energy": "Al 72%, O 28%"}, {"frequency_cm-1": 555, "symmetry": "B2 (∥ b)", "relative_intensity": 0, "raman_active": true, "kinetic_energy": "Al 75%, O 25%"}, {"frequency_cm-1": 614, "symmetry": "B1 (∥ a)", "relative_intensity": 15, "raman_active": true, "kinetic_energy": "O 53%, Al 47%"}, {"frequency_cm-1": 622, "symmetry": "A1 (∥ c)", "relative_intensity": 0, "raman_active": true, "kinetic_energy": "O 65%, Al 35%"}, {"frequency_cm-1": 623, "symmetry": "A2", "relative_intensity": null, "raman_active": true, "kinetic_energy": "O 53%, Al 47%", "motion": "stretches Al–O"}, {"frequency_cm-1": 632, "symmetry": "B2 (∥ b)", "relative_intensity": 16, "raman_active": true, "kinetic_energy": "Al 54%, O 46%", "motion": "stretches Al–O"}, {"frequency_cm-1": 640, "symmetry": "B1 (∥ a)", "relative_intensity": 35, "raman_active": true, "kinetic_energy": "Al 54%, O 46%", "motion": "stretches Al–O"}, {"frequency_cm-1": 654, "symmetry": "B2 (∥ b)", "relative_intensity": 8, "raman_active": true, "kinetic_energy": "O 77%, Al 23%"}, {"frequency_cm-1": 678, "symmetry": "A1 (∥ c)", "relative_intensity": 27, "raman_active": true, "kinetic_energy": "O 52%, Al 48%", "motion": "stretches Al–O"}, {"frequency_cm-1": 684, "symmetry": "A2", "relative_intensity": null, "raman_active": true, "kinetic_energy": "Al 65%, O 35%", "motion": "stretches Al–O"}, {"frequency_cm-1": 698, "symmetry": "A1 (∥ c)", "relative_intensity": 79, "raman_active": true, "kinetic_energy": "Al 60%, O 40%", "motion": "stretches Al–O"}, {"frequency_cm-1": 698, "symmetry": "B2 (∥ b)", "relative_intensity": 13, "raman_active": true, "kinetic_energy": "Al 60%, O 40%", "motion": "stretches Al–O"}, {"frequency_cm-1": 708, "symmetry": "A2", "relative_intensity": null, "raman_active": true, "kinetic_energy": "O 79%, Al 21%", "motion": "stretches Al–O"}, {"frequency_cm-1": 715, "symmetry": "B1 (∥ a)", "relative_intensity": 18, "raman_active": true, "kinetic_energy": "O 72%, Al 28%", "motion": "stretches Al–O"}, {"frequency_cm-1": 716, "symmetry": "A1 (∥ c)", "relative_intensity": 4, "raman_active": true, "kinetic_energy": "O 74%, Al 26%", "motion": "stretches Al–O"}, {"frequency_cm-1": 725, "symmetry": "A2", "relative_intensity": null, "raman_active": true, "kinetic_energy": "O 75%, Al 25%", "motion": "stretches Al–O"}, {"frequency_cm-1": 726, "symmetry": "B2 (∥ b)", "relative_intensity": 100, "raman_active": true, "kinetic_energy": "O 72%, Al 28%", "motion": "stretches Al–O"}, {"frequency_cm-1": 731, "symmetry": "A1 (∥ c)", "relative_intensity": 40, "raman_active": true, "kinetic_energy": "O 67%, Al 33%", "motion": "stretches Al–O"}, {"frequency_cm-1": 747, "symmetry": "B1 (∥ a)", "relative_intensity": 21, "raman_active": true, "kinetic_energy": "O 79%, Al 21%", "motion": "stretches Al–O"}, {"frequency_cm-1": 764, "symmetry": "B2 (∥ b)", "relative_intensity": 18, "raman_active": true, "kinetic_energy": "O 77%, Al 23%", "motion": "stretches Al–O"}, {"frequency_cm-1": 818, "symmetry": "A2", "relative_intensity": null, "raman_active": true, "kinetic_energy": "O 86%", "motion": "stretches Al–O"}, {"frequency_cm-1": 831, "symmetry": "B1 (∥ a)", "relative_intensity": 50, "raman_active": true, "kinetic_energy": "O 73%, Al 27%", "motion": "stretches Al–O"}, {"frequency_cm-1": 838, "symmetry": "A1 (∥ c)", "relative_intensity": 2, "raman_active": true, "kinetic_energy": "O 77%, Al 23%", "motion": "stretches Al–O"}, {"frequency_cm-1": 852, "symmetry": "B2 (∥ b)", "relative_intensity": 36, "raman_active": true, "kinetic_energy": "O 76%, Al 24%", "motion": "stretches Al–O"}, {"frequency_cm-1": 874, "symmetry": "B1 (∥ a)", "relative_intensity": 35, "raman_active": true, "kinetic_energy": "O 74%, Al 26%", "motion": "stretches Al–O"}, {"frequency_cm-1": 883, "symmetry": "A2", "relative_intensity": null, "raman_active": true, "kinetic_energy": "O 73%, Al 27%", "motion": "stretches Al–O"}, {"frequency_cm-1": 903, "symmetry": "A1 (∥ c)", "relative_intensity": 53, "raman_active": true, "kinetic_energy": "O 75%, Al 25%", "motion": "stretches Al–O"}, {"frequency_cm-1": 907, "symmetry": "B1 (∥ a)", "relative_intensity": 33, "raman_active": true, "kinetic_energy": "O 72%, Al 28%", "motion": "stretches Al–O"}, {"frequency_cm-1": 930, "symmetry": "A2", "relative_intensity": null, "raman_active": true, "kinetic_energy": "O 70%, Al 30%", "motion": "stretches Al–O"}, {"frequency_cm-1": 969, "symmetry": "B2 (∥ b)", "relative_intensity": 0, "raman_active": true, "kinetic_energy": "O 63%, Al 37%", "motion": "stretches Al–O"}]}, "ground_state": {"method": "r²SCAN", "program": "dft", "energy_above_hull_meV_per_atom": 113, "magnetic_order": "none"}, "notes_on_the_results": {"notes": ["The Born charges, as means over directions and each element's atoms, are 2.44 for Ca, 2.51 for Al and −1.78 for O. A line's dipole needn't follow from the mean Born charges, since their principal values run from −2.25 to −1.24 for O.", "In this method a strain lowers the structure's energy, so it is mechanically unstable, and these values are for it undistorted.", "The remaining notes are on the crystal's structure and ground state.", "Another structure of this formula, a measured one (COD 3500014) in space group C2/c, lies 110 meV per atom below the crystal."]}, "run_times": {"this_property": ["r²SCAN DFPT Γ-point phonons, permittivity and Born charges with their ground state (24 atoms, 32 k-points, further k-points of its own for the field's response): 72 s on 16 vCPUs (Intel Xeon)."]}}